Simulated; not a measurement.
{"formula": "HgCd2Cl6", "space_group": "C2/m", "property": "spin–orbit splittings at the band edges", "method": {"name": "r²SCAN with spin–orbit coupling", "program": "dft", "known_error": "In our tests on 11 semiconductors with no atom heavier than tellurium, r²SCAN's split-off energies were typically 5% under the measured ones (in Carrier and Wei, arXiv:cond-mat/0403409), while its gaps are usually too narrow, and its spin splittings have had only one test against measurement (Sakano et al., arXiv:1205.3005)."}, "notes": ["The bands, and so the gap, were made self-consistent with spin–orbit coupling, with no atom moved.", "The crystal has an inversion, which with time reversal keeps every level twofold, so no band's spins are split.", "Coordinates of k are in the reciprocal axes of the conventional cell.", "The remaining notes are on the crystal's structure and ground state.", "The gap of a halide in r²SCAN+rVV10 is typically 25 to 35% too narrow, by our tests."], "values": {"r²SCAN_gap_without_the_coupling_eV": 2.98, "r²SCAN_gap_with_the_coupling_eV": 2.93, "valence_top_at": "zone-boundary point k = (1, 0, −0.5)", "conduction_bottom_at": "Γ", "valence_spin_splitting_meV": 0, "valence_spin_splitting_coefficient_α_eV_Å": 0, "conduction_spin_splitting_meV": 0, "conduction_spin_splitting_coefficient_α_eV_Å": 0}, "structure": {"cell": {"a": 13.406, "b": 3.848, "c": 8.859, "beta": 101.2}, "sites": [["Hg", "2a", 0, 0, 0], ["Cd", "4i", 0.3335, 0, 0.6649], ["Cl", "4i", 0.0297, 0, 0.3095], ["Cl", "4i", 0.304, 0, 0.3617], ["Cl", "4i", 0.3587, 0, 0.9679]], "relaxed_in": "r²SCAN+rVV10", "starting_structure": "a calculated one from the Alexandria database"}, "ground_state": {"method": "r²SCAN+rVV10", "program": "dft", "energy_above_hull_meV_per_atom": 11, "magnetic_order": "none"}, "notes_on_the_results": {"notes": ["Without the coupling, neither edge is a threefold level that lies clear of the other bands, so no split-off energy is given."]}, "run_times": {"this_property": ["r²SCAN single point, 2 runs (9 atoms): 12 s (48 k-points) and 29 s (200 k-points) on 4 vCPUs (Intel Xeon).", "r²SCAN single point with band energies, 3 runs (9 atoms, 48 k-points): from 13 s (bands at 11 k-points) to 27 s (bands at 88 k-points) on 4 vCPUs (Intel Xeon), summing to 56 s.", "r²SCAN+SOC single point with band energies (9 atoms, 48 k-points, with a search for the band edges over many further k-points): 11 s on 16 vCPUs (AMD EPYC).", "Together these used 9.4 vCPU-minutes."]}}